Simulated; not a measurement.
{"formula": "Ta2Mn3Si", "space_group": "P6_3/mmc", "property": "optical response and colour of a metal", "method": {"name": "r²SCAN", "program": "dft", "known_error": "In our tests on 21 metals, its reflectance near 633 nm missed the measured one by 4 percentage points in the median, but by 19 to 28 in copper, TiN and AuAl₂, and in an earlier test by 38 in VN."}, "notes": ["The spectrum is that of independent particles, without local fields or spin–orbit coupling. The free electrons' damping isn't calculated, but taken as 0.1 eV. The transitions between bands are smeared by 0.1 eV, and their lifetimes, which would smooth peaks and dips, are left out.", "A reflectance is a flat surface's at normal incidence, and the colour is that of its mirror reflection in daylight. They and ε are means over polarisations. The film is free-standing and has that mean ε, and the sunlight is AM1.5G. The sphere is far smaller than the wavelength, and a value for a range is a mean over photon energy.", "These are the figures of the magnetic order that is given, and can change much with that order. The plasma energy and colour can be far off if the moments are false.", "The lowest plasmon is taken as the first energy at which ε₁ rises through zero with an ε₂ under 2, or under 5 if that zero is sharp. The strongest peak of energy loss can lie far higher. Over 8 eV ε₁ often grazes zero, so the plasmon can be many eV wide, and another zero could have counted. Its energy hasn't been tested against measurement.", "The remaining notes are on the crystal's structure and ground state.", "r²SCAN can give a metal moments that are too large, or that the real one lacks, and can choose the wrong order."], "values": {"unscreened_plasma_energy_of_free_electrons_eV": 2.52, "least_unscreened_plasma_energy_over_polarisations_eV": 2.36, "polarisation_of_plasmon_and_onset": "none, as they are those of the mean ε", "lowest_plasmon_eV": 21.44, "interband_onset_eV": null, "reflectance_percent": {"450 nm": 54, "550 nm": 57, "633 nm": 59, "650 nm": 59}, "permittivity_at_633_nm": {"ε1": 1.8, "ε2": 29}, "interband_ε2": {"0.5 eV": 85, "0.75 eV": 57, "1 eV": 46, "1.25 eV": 47, "1.5 eV": 33, "2 eV": 29, "3 eV": 17, "5 eV": 12}, "colour_CIELAB": {"L*": 80, "a*": 1, "b*": 3, "C*": 3}, "sunlight_absorbed_by_an_opaque_piece_percent": 39, "daylight_through_a_10_nm_film_percent": 17, "width_of_hyperbolic_range_eV": 0.0, "absorption_of_a_small_sphere_in_water_um2_per_um3": {"400 to 700 nm": 12, "700 to 1350 nm": 3.7}, "mean_interband_ε2_from_800_to_2500_nm": 52}, "structure": {"cell": {"a": 4.895, "c": 7.795}, "sites": [["Ta", "4f", "1/3", "2/3", 0.0641], ["Mn", "6h", 0.8296, 0.6592, 0.25], ["Si", "2a", 0, 0, 0]], "relaxed_in": "r²SCAN", "starting_structure": "a calculated one, made by putting other elements into a structure from the Materials Project or the Crystallography Open Database and relaxing it with the learned potential PET-OMat"}, "ground_state": {"method": "r²SCAN", "program": "dft", "energy_above_hull_meV_per_atom": 0, "magnetic_order": "antiferromagnetic"}, "notes_on_the_results": {"notes": ["The free electrons' plasma energy is 2.52 eV (2.6 across c and 2.4 along c). The mean ε₁ first rises through zero at 0.25 eV, but with an ε₂ of 164 that is too damped to count as a plasmon. The lowest zero that is sharp, or has little loss, is the plasmon at 21.44 eV.", "The mean ε₂ of the transitions between bands is already over 1 at 0.3 eV, the lowest energy that is looked at, so no onset is given. A clear window, in which it stays under 1 just above the plasmon, is looked for only where the plasmon lies under 5 eV.", "At 633 nm, by axis, ε is −0.73 + 27i across c and 6.8 + 32i along c.", "The absorption of a small sphere of it in water has no strong, clear peak between 0.5 and 5 eV, but rises to 45 μm² per μm³ by 5 eV. The sphere's plasmon needs ε₁ near −3.5 and a small ε₂.", "From 2.31 eV to 2.77 eV, ε₁ is negative for one polarisation and positive for another, and that is the widest of several such stretches. But to count as hyperbolic it has to be larger in size than ε₂ in both, and no such range is 0.05 eV wide. Within that stretch it comes nearest at 2.40 eV, where ε is 0.96 + 20i across c and −2.3 + 26i along c."]}, "run_times": {"this_property": ["r²SCAN single point with independent-particle optics (12 atoms, 700 k-points, 178 bands, k·p interpolation between the k-points, spin-polarised): 2.4 min on 16 vCPUs (AMD EPYC)."]}}